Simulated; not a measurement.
{"formula": "ScRu2Sn2", "space_group": "Pmmn", "property": "orbital make-up of the electronic states", "method": {"name": "r²SCAN, with Löwdin's projections of the states", "program": "our DFT code", "known_error": "In our tests on 61 crystals, our DFT code and VASP agreed within 0.05 eV on a centre and 1 point on a share nine times in ten, but another choice of orbitals often changes a share by 10 to 60% of itself, and typically moves a centre by 0.1 eV, or by 0.3 for an early metal's d and 0.7 for a metal's p."}, "notes": ["Our DFT code projects the states on free atoms' orbitals, made orthogonal by Löwdin's method, and our own script averages over energy, so counts and shares are approximate.", "A shell's centre is the mean energy of the middle 80% of its filled states, over all its element's atoms, and its marks are the means around their 10% and 90% points. Its count includes its share of the bonds, so a formally empty shell has one too.", "Energies are from the Fermi level, and states are counted down to −12 eV, or −17 for Sc 3d, Sn 5s and Sn 5p. A shell may have gaps between its marks, so its centre is a mean and needn't be a level. Weight in a distant band can pull a mark far out, and the centre too.", "Densities of states are of both spins, and are converged to about 5%, except beside narrow peaks and in dips. Those at the Fermi level are averaged over about 0.1 eV, so beside a steep edge they take in its tail.", "The rest of the states lies in shells that aren't named, such as most elements' outer s, or in no orbital, as between the atoms. Most metals' empty p shells aren't projected on, so their neighbours' counts and shares take in part of that weight.", "The d shell of Sc is wide enough to take in part of the neighbours' states, so its weight in the filled states and at the Fermi level can be too high.", "These states are calculated without spin–orbit coupling, which would split Sn 5p."], "structure": {"origin_choice": 2, "cell": {"a": 4.41, "b": 4.503, "c": 9.633}, "sites": [["Sc", "2a", 0.25, 0.25, 0.1709], ["Ru", "2b", 0.25, 0.75, 0.0031], ["Ru", "2b", 0.25, 0.75, 0.3409], ["Sn", "2a", 0.25, 0.25, 0.4973], ["Sn", "2a", 0.25, 0.25, 0.8363]], "relaxed_in": "r²SCAN", "starting_structure": "a calculated one from the Alexandria database"}, "values": {"filled_shells": {"Sc 3d": {"electrons_per_atom": 1.8, "centre_eV": -1.96, "lower_mark_eV": -5.2, "upper_mark_eV": -0.4}, "Ru 4d": {"electrons_per_atom": 7.6, "centre_eV": -1.92, "lower_mark_eV": -3.9, "upper_mark_eV": -0.7}, "Sn 5s": {"electrons_per_atom": 1.3, "centre_eV": -7.85, "lower_mark_eV": -9.5, "upper_mark_eV": -3.8}, "Sn 5p": {"electrons_per_atom": 2.6, "centre_eV": -3.24, "lower_mark_eV": -6.0, "upper_mark_eV": -0.9}}, "states_at_the_fermi_level_per_eV_per_atom": 0.57, "mean_states_per_eV_per_atom_in_ranges_from_the_fermi_level": {"−1.5 to 0 eV": 1.17, "−0.3 to 0 eV": 0.59, "0 to 0.3 eV": 0.52, "0 to 1.5 eV": 0.38}, "shares_at_the_fermi_level_percent": {"Ru 4d": 44, "Sn 5p": 28, "Sc 3d": 16, "Sn 5s": 4, "the rest": 9}, "states_at_the_fermi_level_per_eV_per_atom_of_its_element": {"Sc 3d": 0.46, "Ru 4d": 0.62, "Sn 5s": 0.053, "Sn 5p": 0.39}}, "ground_state": {"method": "r²SCAN", "program": "our DFT code", "energy_above_hull_meV_per_atom": 90, "magnetic_order": "none"}, "notes_on_the_results": {"notes": ["Within 1.5 eV of the Fermi level the density of states, per eV and atom and averaged over about 0.1 eV, is highest (1.96) at −1.25 eV. It stays above half of that from −1.63 to −0.53 eV, which reaches beyond those 1.5 eV. Within 1.5 eV of the Fermi level it is lowest (0.24) at +1.10 eV."]}, "run_times": {"this_property": ["Our DFT code, r²SCAN single point with density of states (10 atoms, 256 k-points, 1,575-point k-mesh for the density of states): 27 s on 16 vCPUs (AMD EPYC)."]}}